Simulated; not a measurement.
{"formula": "Ga2O3", "space_group": "C2/m", "property": "point defect", "of": {"defect": "Br on O's site", "site": ["O", "4i", 0.1642, 0, 0.6092]}, "method": {"name": "HSE06 supercell at one k-point, with the atoms relaxed from where r²SCAN left them after a search in PBEsol, and corrected for its size, with r²SCAN's changes of energy in a larger supercell of 160 atoms", "program": "VASP 6.6.1, with our DFT code for the band gap and the permittivities, and pydefect 0.10.1 for the correction", "known_error": "This sort of defect wasn't checked systematically, but donors' levels deeper than 0.1 eV were 0.3 eV from measured ones on average, and anion vacancies' 0.5 eV; those tests had no larger supercell and no relaxation in the hybrid. This method failed a later check on impurities of many sorts, though it would have passed without the cases in Ge. It missed 11 of 52 measured levels, and we allowed at most a fifth. With each missed one put at a band edge, it was off by 17% of the gap on average, and a guess of mid-gap by 24%. That leaves out 54 more, which it hadn't settled or hadn't been run for. Of the 33 in hosts other than Ge it missed 2, and was off by 9%, against that guess's 24%."}, "notes": ["Only the nearest neighbours are listed, so longer bonds may be left out. An element's sites are numbered in the order in which the structure lists them.", "The remaining notes are on the crystal's structure and ground state.", "The gap in r²SCAN is typically 20 to 30% too narrow, by our tests."], "caution": "Some of these results are doubtful; see the notes after them.", "structure": {"cell": {"a": 12.255, "b": 3.039, "c": 5.808, "beta": 103.81}, "sites": [["Ga", "4i", 0.0905, 0, 0.2948], ["Ga", "4i", 0.3413, 0, 0.1855], ["O", "4i", 0.1642, 0, 0.6092], ["O", "4i", 0.1733, 0, 0.0635], ["O", "4i", 0.4963, 0, 0.7562]], "relaxed_in": "r²SCAN", "starting_structure": "a measured one from the Crystallography Open Database"}, "values": {"host_band_gap_eV": 4.21, "stable_charges": [1, 0], "further_charges_may_be_stable": true, "transition_levels": [{"charges": "+1/0", "above_valence_band_eV": 4.18, "below_conduction_band_eV": 0.03, "kind": "shallow donor"}]}, "ground_state": {"method": "r²SCAN", "program": "our DFT code", "energy_above_hull_meV_per_atom": 0, "magnetic_order": "none"}, "notes_on_the_results": {"notes": ["Charges from +1 to −1 were calculated, in a supercell of 80 atoms whose images lie 9.5 Å apart. There, at one mean-value k-point, away from Γ, VASP relaxed 33 defect structures with PBEsol, and then, with r²SCAN, the best at each charge that the defect held. A relaxation stops, often at its first step in the second functional, once it is predicted to gain under 4 meV more in the first or 8 meV in the second, and that gain is counted. One that runs out of steps may have up to 50 meV left. The size correction (after Kumagai and Oba) uses a static permittivity of 10.0 to 12.4 by axis. Each of three sites of O had its own search through the charges. The numbers here are for the site O1, on which the defect costs least in r²SCAN, to within 0.05 eV, at a charge of +1.", "VASP then relaxed the perfect cell and two of the defect's structures in HSE06, on the same lattice. The perfect cell's atoms moved by up to 0.01 Å, which gained 0.03 eV, and the defect's structures were given the same moves beforehand. The valence-band top is the perfect cell's highest level, moved by r²SCAN's step from its k-point to the true top. The gap of 4.21 eV is HSE06's by our DFT code on r²SCAN's structure, plus the 0.03 eV by which relaxing widened it at the cell's k-point.", "With r²SCAN, VASP also relaxed the states that are stable or nearly so in a larger supercell, of 160 atoms whose images lie 12.2 Å apart, and corrected them likewise. That changed their energies by +0.04 eV at +1. HSE06 wasn't run in that cell, and its energies at those charges are given the same changes.", "As the Fermi level rises through the gap, the defect's charge goes from +1 to 0. (+1/0) is shallow: no deeper state of its electron was found, and a hydrogen-like model with a calculated band mass of 0.26 free-electron masses binds it by roughly 0.03 eV. No negative state was found to be stable in the gap.", "Counting from the valence-band top, the study from r²SCAN's energies, in HSE06's gap of 4.18 eV on r²SCAN's structure, has (+1/0) shallow, about 0.03 eV from the conduction-band bottom by a hydrogen-like model.", "At a charge of +1, it has 3 Ga at 2.42 to 2.46 Å and 5 O at 2.83 to 2.94 Å, where O had 3 Ga at 1.83 to 1.94 Å and 3 O at 2.62 to 2.85 Å, and lies 0.5 Å off the site, and one Ga atom has moved 0.7 Å away from the defect's site.", "In HSE06 some of the charge is in a band at a charge of 0, so that state is left out.", "The defect's own relaxation in HSE06 gained 0.02 eV at +1.", "At a charge of −1 the extra electrons spread widely from each of the search's usual starting structures that settled in PBEsol, whose conduction band lies too low. So four distorted starting structures were relaxed again at a k-point where that band lies 1.18 eV higher. None gave a settled structure with those electrons localised in the gap. A DX centre isn't ruled out.", "The levels on the other sites are only for information, and are from r²SCAN's energies in the first supercell, counted from HSE06's valence-band top. On O2 it costs 0.79 eV more in mid-gap, and has (+1/0) shallow, about 0.03 eV from the conduction-band bottom by a hydrogen-like model. On O3 it costs 1.07 eV more in mid-gap, and has (+1/0) shallow, about 0.03 eV from the conduction-band bottom by a hydrogen-like model.", "These further numbers aren't settled. A state at a charge of 0 isn't counted, since some of the charge is in a band. If it is counted, then by HSE06's own states, at +1 and 0, (+1/0) lies 0.55 eV inside the conduction band. The energy of so spread an electron depends on the cell. At its one k-point, the perfect crystal's lowest empty level lies 0.88 eV above the conduction-band bottom, and the electron gains up to 0.16 eV by exchange with itself.", "A shallow level's depth isn't the hybrid's own, since the model takes its mass and permittivity from the study in r²SCAN. HSE06 often makes so wide a gap too narrow, by a few tenths of an eV or, in the widest, by over 2 eV, so levels may lie further from one edge or both than is given, and one just inside the true gap may be missed.", "The functionals r²SCAN, HSE06 and DD-RSH-CAM agree that this defect can turn positive (a donor level), and that it is stable at a charge of +1 and 0. A level counts here however deep it is, and needn't dope the crystal. Further charges may be stable in each. The one level that can be compared is (+1/0): r²SCAN, HSE06 and DD-RSH-CAM make it shallow by the same hydrogen-like model, and differ by under 1% of the gap. These results aren't independent: each hybrid starts from r²SCAN's structures and spins and tries no other charge, and r²SCAN takes HSE06's band edges."]}, "run_times": {"this_property": ["Our DFT code, r²SCAN single point (10 atoms, 96 k-points): 14 s on 4 vCPUs (Intel Xeon).", "Our DFT code, HSE06 single point with band energies (10 atoms, 72 k-points, bands at 5 k-points): 32 s on 16 vCPUs (Intel Xeon).", "Our DFT code, r²SCAN single point with band energies (10 atoms, 200 k-points, bands at 4 k-points): 5 s on 4 vCPUs (Intel Xeon).", "Our DFT code, r²SCAN DFPT Γ-point phonons, permittivity and Born charges with their ground state (10 atoms, 96 k-points, further k-points of its own for the field's response): 20 s on 16 vCPUs (Intel Xeon).", "pydefect, finite-size charge corrections, 33 runs: 2 to 3 s each on 4 vCPUs, summing to 83 s.", "Its runs, timed or not, include those on the perfect crystal, and the semilocal search for the defect's structures."]}}